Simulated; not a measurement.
{"material": "amorphous SiO₂/largely crystalline HfO₂ with an oxide layer of 75% Lu and 25% P", "family": "dipole layers between amorphous silica and largely crystalline hafnia", "design": {"dopant": "Lu", "codopant": "P", "share": 25}, "added_cations_1e14_per_cm2": {"Lu": 5.44, "P": 1.81}, "method": "Learned potentials made this structure. NEP89 quenched the two films, and PET-MAD relaxed them, and then, with every mass set to 25 u, melted the middle of the stack at 5000 K, held it at 3200 K for 4.5 ps, cooled it to 1400 K in 9 ps and then to 100 K, and relaxed it. r²SCAN at 500 eV (PAW, Γ point, dipole correction) then relaxed it for up to 12 steps, towards 0.12 eV/Å. Atoms tagged 0 stayed where the potentials put them, and those tagged 2 moved as one body. The undoped stacks' and crystalline oxides' values were calculated beforehand in the DFT code, with the same PAW files. A threshold shift is the vacuum step of a blank, which is the same stack with a layer of HfO₂, less this stack's. In trials with P alone, no chain of bonds joined the silica to the hafnia in 3 of 16 cells. The shift of such a cell is that of two separate faces with the oxide between them, and not of a bonded gate stack.", "check_against_measurements": "This method missed its check: for six elements, differences between mean shifts were 0.32 V off, where 0.25 was allowed and predicting no change gives 0.44. That supports a large change's direction, and not its size. The other quantities are unchecked. No measured shift was compared for Lu. No measured shift was compared for P.", "limits": "There is no silicon channel, gate metal or fixed charge, and the layer was put at the interface by hand. The potentials have no explicit long-range electrostatics. PET-MAD's energies favour large dipoles more than r²SCAN's do, so it probably exaggerates differences between layers. The slab's free faces can set its gap. The melt's height is fixed by an assumed volume for each oxide, which the added thickness mostly repeats.", "note": "This is one small glass. Its step scatters from glass to glass by 0.6 to 1.2 V, depending on the layer, so only the mean of many is a prediction. A state's shares are as the DFT code divides it among the atoms, and another division would give other shares.", "zero_of_the_shifts": "The blank only adds HfO₂ to HfO₂, which should shift nothing, yet its vacuum step lies 0.26 ± 0.05 V from that of the stack with no layer, for an unknown cause. So the zero of these shifts is unsure by about that much, and those from the blank were mostly more negative than the measured ones.", "threshold_shift_of_all_cells_V": {"mean": -0.301, "standard_error": 0.088, "cells": 125, "mean_from_the_stack_with_no_layer": -0.046}, "r2SCAN": {"vacuum_step_hafnia_less_silica_eV": -2.147, "slab_gap_eV": 4.044, "highest_filled_state_shares": {"O": 0.95, "Si": 0.04, "Hf": 0.0, "Lu": 0.0, "P": 0.0}, "lowest_empty_state_shares": {"O": 0.53, "Si": 0.02, "Hf": 0.21, "Lu": 0.24, "P": 0.0}, "threshold_shift_V": 0.725, "largest_force_left_eV_per_angstrom": 0.11, "dopants": {"Lu": {"effective_coordination_number": 4.7, "oxygen_bond_angstrom": 2.179, "share_of_its_oxygens_on_Si": 0.54, "share_of_its_oxygens_on_Hf": 0.42}, "P": {"effective_coordination_number": 3.93, "oxygen_bond_angstrom": 1.531, "share_of_its_oxygens_on_Si": 0.5, "share_of_its_oxygens_on_Hf": 0.25}}, "Si_O_Si_bridges": 41, "oxygens_on_one_Si": 15, "O_O_bonds": 0}, "structure_from_the_learned_potentials": {"cell_angstrom": [10.5, 10.5, 29.0], "elements": "O O Si O O O O O O Si Si O Si Si Si O O O Si O O O Si O O O Si Si O O Si O O O Si O Si O O Si O O O O O Si O Si O Si Si O O Si Si Si O O O O O Si O O O O Si Si O O O O Hf Hf O Hf O O Hf O Hf O O Hf Hf O Hf O Hf O O O O O O Hf O O O O O Hf O Hf O O Hf Hf O O Hf O O O O O O O O O Hf O O O O Hf O O Hf Hf Hf O O Hf O Hf Hf O O O O O Hf O Lu Lu O O O Lu O O O O Lu P O O Lu O Lu O P O O O", "tags": "1000010001111101010001000001111010010001110111011001110010010001001010101112121211112221212222111111221111212121222121221211221211112222222211221111111111111111111111", "positions_angstrom": [[5.086, 4.371, 9.962], [2.27, 1.735, 8.198], [4.449, 5.534, 6.0], [8.019, 7.15, 5.008], [8.524, 3.012, 6.232], [10.283, 5.102, 10.276], [5.318, 6.712, 5.26], [0.569, 9.319, 8.448], [6.514, 10.289, 7.498], [3.106, 0.93, 9.469], [10.334, 7.844, 11.8], [5.681, 8.56, 9.365], [5.302, 0.346, 16.541], [5.796, 8.381, 14.714], [6.81, 8.898, 8.316], [8.709, 7.834, 11.619], [5.598, 1.404, 5.635], [8.32, 9.05, 8.946], [6.651, 0.181, 5.9], [6.735, 7.722, 7.206], [9.37, 0.597, 7.652], [1.923, 0.314, 10.565], [8.494, 4.187, 7.345], [1.124, 5.967, 8.123], [9.398, 8.479, 6.699], [2.342, 7.92, 6.977], [1.857, 1.486, 6.61], [9.395, 3.773, 10.058], [4.577, 0.416, 10.239], [6.481, 9.413, 11.579], [10.154, 2.266, 12.512], [7.057, 4.287, 8.045], [3.24, 2.473, 10.32], [2.818, 5.676, 5.906], [5.484, 4.293, 8.39], [10.423, 7.275, 16.52], [4.62, 2.615, 6.133], [8.17, 0.663, 5.463], [8.886, 5.684, 6.929], [7.209, 8.045, 12.19], [2.318, 9.616, 12.807], [7.2, 8.603, 13.803], [1.88, 10.378, 6.378], [6.381, 6.689, 12.124], [10.19, 2.613, 10.932], [1.094, 5.864, 9.767], [4.791, 5.529, 7.596], [3.569, 3.994, 10.707], [4.016, 8.476, 11.274], [1.972, 9.331, 7.612], [1.638, 6.504, 6.657], [7.954, 3.98, 10.754], [0.966, 1.095, 12.724], [5.135, 9.446, 10.588], [9.27, 1.555, 6.328], [6.573, 7.714, 5.586], [0.817, 7.272, 10.607], [0.367, 1.914, 6.051], [4.869, 4.063, 5.401], [4.614, 9.03, 13.797], [4.868, 2.918, 7.734], [9.285, 6.987, 6.046], [3.149, 9.836, 8.604], [0.202, 7.428, 13.273], [9.59, 3.572, 8.373], [6.321, 9.27, 5.113], [3.508, 8.438, 12.782], [9.541, 9.507, 7.955], [2.934, 7.099, 13.416], [3.066, 2.214, 5.813], [2.453, 5.087, 10.216], [0.346, 6.641, 5.655], [4.894, 4.339, 19.813], [8.505, 4.333, 19.819], [10.272, 8.483, 19.785], [3.151, 0.742, 22.455], [6.508, 0.481, 20.304], [8.401, 9.834, 21.976], [4.971, 9.526, 19.872], [6.65, 7.429, 23.989], [9.969, 1.588, 18.489], [5.069, 2.941, 18.267], [6.723, 3.248, 20.159], [5.203, 2.7, 15.024], [10.151, 5.99, 22.466], [3.147, 4.616, 23.94], [8.404, 3.325, 23.562], [6.663, 8.416, 20.246], [4.902, 8.577, 23.56], [5.547, 6.927, 15.218], [1.402, 7.106, 22.174], [4.9, 1.86, 22.169], [4.901, 7.108, 22.171], [3.149, 9.866, 23.923], [4.982, 8.11, 18.38], [8.419, 9.516, 19.828], [3.32, 0.34, 20.295], [2.903, 6.742, 16.201], [8.241, 0.449, 18.437], [1.436, 1.056, 18.699], [10.149, 7.428, 23.989], [3.151, 5.989, 22.466], [1.068, 9.99, 15.277], [1.432, 4.632, 19.918], [3.294, 3.471, 15.011], [10.015, 0.505, 20.304], [6.65, 5.992, 22.463], [6.743, 1.856, 18.688], [10.155, 2.175, 23.983], [5.16, 0.237, 18.177], [8.401, 8.58, 23.561], [6.423, 1.555, 16.385], [8.406, 4.584, 21.983], [1.405, 1.86, 22.164], [1.396, 9.832, 21.976], [4.983, 5.62, 18.253], [6.653, 9.872, 23.932], [2.633, 8.559, 19.081], [4.906, 9.833, 21.977], [10.156, 4.618, 23.94], [1.338, 9.852, 19.815], [3.151, 2.172, 23.989], [6.63, 5.73, 20.337], [10.415, 3.272, 19.622], [4.897, 4.582, 21.984], [4.9, 3.325, 23.564], [10.09, 5.724, 20.334], [6.652, 4.619, 23.934], [3.278, 6.839, 18.156], [6.632, 6.96, 18.754], [9.954, 6.99, 18.342], [3.249, 5.82, 20.286], [8.4, 7.109, 22.172], [10.153, 0.741, 22.456], [6.651, 2.178, 23.985], [1.401, 8.576, 23.561], [6.651, 0.743, 22.458], [3.154, 7.426, 23.992], [10.15, 9.87, 23.931], [8.402, 1.86, 22.17], [0.209, 1.593, 16.333], [3.003, 3.347, 19.714], [1.404, 3.324, 23.562], [1.401, 4.58, 21.981], [1.678, 2.114, 14.724], [6.298, 4.618, 11.971], [8.206, 8.167, 18.287], [3.894, 1.036, 16.115], [0.322, 3.22, 13.623], [7.548, 0.374, 14.012], [1.38, 5.934, 18.414], [0.101, 9.523, 11.638], [8.337, 5.672, 18.333], [10.428, 9.982, 17.564], [4.026, 5.593, 14.496], [1.352, 10.36, 11.86], [8.396, 2.94, 18.25], [4.085, 4.339, 12.204], [1.241, 7.751, 15.049], [8.81, 1.529, 12.93], [3.38, 1.656, 18.515], [5.762, 1.444, 13.734], [10.402, 0.017, 16.136], [5.977, 9.561, 15.847], [9.058, 10.388, 15.456], [5.885, 4.319, 14.18]]}, "structure_after_r2SCAN": {"cell_angstrom": [10.5, 10.5, 29.0], "elements": "O O Si O O O O O O Si Si O Si Si Si O O O Si O O O Si O O O Si Si O O Si O O O Si O Si O O Si O O O O O Si O Si O Si Si O O Si Si Si O O O O O Si O O O O Si Si O O O O Hf Hf O Hf O O Hf O Hf O O Hf Hf O Hf O Hf O O O O O O Hf O O O O O Hf O Hf O O Hf Hf O O Hf O O O O O O O O O Hf O O O O Hf O O Hf Hf Hf O O Hf O Hf Hf O O O O O Hf O Lu Lu O O O Lu O O O O Lu P O O Lu O Lu O P O O O", "tags": "1000010001111101010001000001111010010001110111011001110010010001001010101112121211112221212222111111221111212121222121221211221211112222222211221111111111111111111111", "positions_angstrom": [[5.065, 4.309, 9.956], [2.27, 1.735, 8.198], [4.449, 5.534, 6.0], [8.019, 7.15, 5.008], [8.524, 3.012, 6.232], [10.318, 5.033, 10.311], [5.318, 6.712, 5.26], [0.569, 9.319, 8.448], [6.514, 10.289, 7.498], [3.079, 0.91, 9.459], [10.228, 7.756, 11.633], [5.687, 8.542, 9.356], [5.154, 0.126, 16.226], [5.728, 8.136, 14.549], [6.81, 8.898, 8.316], [8.61, 7.731, 11.409], [5.598, 1.404, 5.635], [8.317, 9.059, 8.946], [6.651, 0.181, 5.9], [6.735, 7.722, 7.206], [9.37, 0.597, 7.652], [1.878, 0.269, 10.524], [8.494, 4.187, 7.345], [1.124, 5.967, 8.123], [9.398, 8.479, 6.699], [2.342, 7.92, 6.977], [1.857, 1.486, 6.61], [9.417, 3.722, 10.036], [4.566, 0.419, 10.229], [6.444, 9.373, 11.575], [10.081, 2.171, 12.41], [7.057, 4.287, 8.045], [3.189, 2.433, 10.338], [2.818, 5.676, 5.906], [5.484, 4.293, 8.39], [10.238, 7.123, 16.189], [4.62, 2.615, 6.133], [8.17, 0.663, 5.463], [8.886, 5.684, 6.929], [7.135, 7.89, 12.037], [2.213, 9.464, 12.695], [7.137, 8.316, 13.665], [1.88, 10.378, 6.378], [6.266, 6.573, 11.898], [10.197, 2.511, 10.837], [1.095, 5.817, 9.741], [4.791, 5.529, 7.596], [3.536, 3.951, 10.68], [3.96, 8.443, 11.136], [1.972, 9.331, 7.612], [1.638, 6.504, 6.657], [7.981, 3.911, 10.73], [0.838, 0.945, 12.652], [5.095, 9.439, 10.542], [9.27, 1.555, 6.328], [6.573, 7.714, 5.586], [0.789, 7.249, 10.496], [0.367, 1.914, 6.051], [4.869, 4.063, 5.401], [4.543, 8.817, 13.65], [4.868, 2.918, 7.734], [9.285, 6.987, 6.046], [3.149, 9.836, 8.604], [0.034, 7.281, 13.094], [9.59, 3.572, 8.373], [6.321, 9.27, 5.113], [3.416, 8.297, 12.618], [9.541, 9.507, 7.955], [2.821, 6.937, 13.162], [3.066, 2.214, 5.813], [2.465, 5.064, 10.174], [0.346, 6.641, 5.655], [4.679, 4.156, 19.406], [8.276, 4.17, 19.432], [10.012, 8.278, 19.46], [2.934, 0.536, 22.065], [6.332, 0.311, 19.949], [8.184, 9.627, 21.586], [4.858, 9.368, 19.552], [6.433, 7.222, 23.599], [9.726, 1.432, 18.106], [4.854, 2.758, 17.86], [6.49, 3.077, 19.787], [5.102, 2.53, 14.771], [9.934, 5.783, 22.076], [2.93, 4.409, 23.55], [8.187, 3.119, 23.172], [6.504, 8.218, 19.863], [4.685, 8.37, 23.17], [5.424, 6.705, 15.086], [1.185, 6.899, 21.784], [4.683, 1.654, 21.779], [4.684, 6.902, 21.781], [2.932, 9.66, 23.533], [4.631, 7.904, 18.195], [8.227, 9.322, 19.422], [3.073, 0.013, 19.861], [2.713, 6.447, 15.861], [8.012, 0.29, 18.059], [1.22, 0.928, 18.291], [9.932, 7.222, 23.599], [2.934, 5.782, 22.076], [0.955, 9.842, 15.079], [1.204, 4.367, 19.536], [3.198, 3.279, 14.825], [9.81, 0.311, 19.904], [6.433, 5.786, 22.073], [6.539, 1.695, 18.322], [9.938, 1.969, 23.593], [4.995, 0.048, 17.852], [8.184, 8.373, 23.171], [6.265, 1.341, 16.072], [8.189, 4.378, 21.593], [1.188, 1.653, 21.774], [1.18, 9.625, 21.586], [4.771, 5.431, 17.863], [6.436, 9.665, 23.542], [2.051, 8.299, 18.357], [4.689, 9.626, 21.587], [9.939, 4.411, 23.55], [1.08, 9.661, 19.349], [2.934, 1.966, 23.599], [6.409, 5.556, 19.937], [10.159, 3.067, 19.283], [4.68, 4.375, 21.594], [4.683, 3.118, 23.174], [9.884, 5.526, 19.954], [6.434, 4.412, 23.544], [2.977, 6.605, 17.815], [6.394, 6.783, 18.349], [9.752, 6.805, 17.989], [3.0, 5.629, 19.888], [8.183, 6.902, 21.782], [9.936, 0.534, 22.066], [6.434, 1.972, 23.595], [1.184, 8.369, 23.171], [6.434, 0.536, 22.068], [2.936, 7.219, 23.602], [9.933, 9.663, 23.541], [8.185, 1.653, 21.78], [-0.089, 1.402, 16.01], [2.808, 3.126, 19.349], [1.187, 3.118, 23.172], [1.184, 4.374, 21.591], [1.583, 1.904, 14.592], [6.298, 4.486, 11.899], [7.983, 7.983, 17.885], [3.733, 0.777, 15.78], [0.267, 3.104, 13.518], [7.371, 0.167, 13.567], [1.129, 5.597, 17.997], [-0.004, 9.435, 11.506], [8.124, 5.502, 17.959], [10.165, 9.804, 17.262], [3.888, 5.39, 14.256], [1.258, 10.246, 11.763], [8.164, 2.792, 17.867], [4.033, 4.292, 12.18], [1.138, 7.597, 14.806], [8.694, 1.486, 12.764], [3.185, 1.424, 18.138], [5.627, 1.312, 13.418], [10.189, -0.19, 15.817], [5.889, 9.322, 15.665], [8.918, 10.112, 15.039], [5.847, 4.159, 14.061]]}, "run_times": ["melt and quench of 2 cells with the learned potential PET-MAD, 64 runs (166 atoms): 4,031 to 7,036 s each on 4 vCPUs (AMD EPYC).", "r²SCAN relaxation, 126 runs (166 atoms): 109 to 1,159 s each on 16 vCPUs (AMD EPYC, Intel Xeon).", "HSE06 single point, 4 runs (166 atoms): 487 to 1,197 s each on 16 vCPUs (AMD EPYC, Intel Xeon)."]}